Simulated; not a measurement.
{"title": "Co-reactant's ligand exchange, on α-cristobalite SiO₂(101) with 4.9 single silanols per nm²: first Hf(NEtMe)₄ binds at O–H and loses NEtMe as HNEtMe; and in this step iPrOH replaces the grafted group's NEtMe with OiPr, releasing HNEtMe", "sort": "co-reactant's ligand exchange", "process": "Steps of this sort occur in a co-reactant's half-cycle of atomic layer deposition. These molecules and this surface are one of many combinations that were calculated for comparison, and need not be a working process.", "equation": "O–Hf(NEtMe)₃* + iPrOH → O–Hf(NEtMe)₂(OiPr)* + HNEtMe", "notation": "A star marks what is bound to the surface. The atoms before a grafted atom count the surface's hydrogens that its ligands have taken, and it may be bonded to more. NEtMe is ethylmethylamido.", "surface": "α-cristobalite SiO₂(101) with 4.9 single silanols per nm², carrying the product of O–H* + Hf(NEtMe)₄ → O–Hf(NEtMe)₃* + HNEtMe. Its Hf atom is bonded to one O and one OH of the face's own", "molecules": ["Hf(NEtMe)₄, tetrakis(ethylmethylamido)hafnium (TEMAH)", "iPrOH, isopropanol", "HNEtMe, ethylmethylamine"], "series": [{"series": "on α-cristobalite SiO₂(101) with 4.9 single silanols per nm²: first M(NEtMe)₄ binds at O–H and loses NEtMe as HNEtMe; and in this step iPrOH replaces the grafted group's NEtMe with OiPr, releasing HNEtMe", "what_changes": "the central atom M", "here": "Hf"}, {"series": "on α-cristobalite SiO₂(101) with 4.9 single silanols per nm²: first HfL₄ binds at O–H and loses L as HL; and in this step iPrOH replaces the grafted group's L with OiPr, releasing HL", "what_changes": "the ligand L", "here": "NEtMe"}, {"series": "on α-cristobalite SiO₂(101) with 4.9 single silanols per nm²: first Hf(NEtMe)₄ binds at O–H and loses NEtMe as HNEtMe; and in this step HY replaces the grafted group's NEtMe with Y, releasing HNEtMe", "what_changes": "the molecule HY", "here": "iPrOH"}], "method": {"slab": "The slab was cut from the bulk crystal, with two sheets of tetrahedra. Its lowest layers are held at the bulk's places, and their cut bonds are capped with H. Its top was annealed with the learned potential PET-MAD-S 1.6, and r²SCAN+rVV10 then chose among several forms. The cell has r²SCAN+rVV10's own lattice constants. For this record DFT relaxed all but the 40 held atoms of the slab's 148 (HfSi₃₂C₉H₃₉N₃O₆₄), in a periodic cell of 12.86 by 12.86 Å at 99° (1.63 nm²) that is 27.5 Å high.", "dft": "Plane-wave PAW DFT in our DFT code, with a cutoff of 540 eV (around which the plane waves fade out), the Γ point alone, Gaussian smearing of 0.01 eV and a dipole correction. Each gas is one molecule in a box, at the same cutoff. Structures were converged on r²SCAN+rVV10's own forces, to 0.03 eV/Å unless a doubt says otherwise, by our optimiser, in which a learned potential only chooses the next point. Each energy is then a single point with a search for lower electronic states, magnetic ones included. The values in HSE06-D3(BJ), rev-vdW-DF2, RPBE and ωB97M-V are such single points on r²SCAN+rVV10's structures, and not those methods' own minima or saddles. RPBE has no dispersion term, so can put a state that dispersion binds, as it does a large adsorbed molecule, far too high.", "search": "Paths were searched with the potential PET-MAD (PET-MAD-S 1.6, learned from r²SCAN without spin), with D3(BJ) added. From 9 choices of reacting atoms it relaxed 288 poses with the bonds half made, tried to climb from 34 of them to saddles, and drove the bonds from 20 other starts, and found 39 paths, repeats included. The choices were of these sorts: at the grafted Hf, with the molecule's hydrogen going straight to the NEtMe; at the grafted Hf, with the molecule's proton passed on by an OH bonded to one Si; at the grafted Hf, with the molecule's proton passed on by an OH bonded to one Hf and one Si. A second learned potential made 177 further searches for saddles and relaxed 200 poses of the adsorbed gas. 6 of the lowest paths were then tried in DFT. The record gives one that runs downhill from the gas if there is one, and otherwise the lowest, preferring those without side reactions. Each saddle has a negative curvature in DFT, and was followed down on both sides. A lower path, or another reaction altogether, may exist. Any barrier between the gas and the path's start wasn't searched for in DFT.", "zero_point_terms": "They are harmonic, from the vibrations of 19 atoms at and around the reacting bonds, with all the others held. Each is for r²SCAN+rVV10's own states, and needn't suit a method whose value is between others. None is given for a value whose free molecule isn't wholly among those atoms.", "warnings": "The optimiser's points go through the program's interface for dynamics, which can warn of a trajectory's energy whenever the search jumps to an unrelated structure. A real change of electronic state at a given structure shows against its single point, and is then listed as a doubt."}, "known_errors": ["This sort of step missed our check against measurements. Against 4 measured apparent activation energies, of silanes with silica's OH and of water with Al–CH₃, with zero-point terms added, r²SCAN+rVV10 was off by 0.27 eV on average (31% of their mean size), and too low in 2. On the same structures the error was 0.26 eV (30%) in HSE06-D3(BJ), 0.28 eV (33%) in rev-vdW-DF2, 0.48 eV (56%) in RPBE. Of 5 differences over 0.3 eV between those cases, r²SCAN+rVV10 had the right sign in 3, and was off by 0.45 eV (55%) on average. One reference was measured in supercritical CO₂, and one is our slope through two measured rates. No barrier of a metal precursor, or on a nitride, was checked. As a rough test of energies, one molecule's ligand exchanges in r²SCAN+rVV10 released this share of a whole cycle's measured heat, which includes the film's condensation: 72% for Al₂O₃.", "In 97 random steps of this kind, searched with one potential, a second search with twice the tries found a path more than 0.1 eV lower, or one with no barrier, in 16, where barriers averaged 0.9 eV. Three slower ones hadn't ended, and neither search can find a mechanism that wasn't among its routes.", "On our structures, mostly of non-metals, VASP's single points repeated 133 of r²SCAN+rVV10's barriers to 0.008 eV on average (1% of their mean size), and 159 reaction energies to 0.012 eV (1%). A finer k-mesh moved such values by under 0.01 eV on average (under 1%), and by 0.17 eV at most.", "Energies are electronic ones, extrapolated to no smearing, with no zero-point, thermal or entropy terms and no spin–orbit coupling. They hold for this slab and coverage, and the slab's size wasn't varied for this case."], "reacting_bonds": {"site_and_mechanism": "at the grafted Hf, with the molecule's proton passed on by an OH bonded to one Hf and one Si", "bonds_to_form": ["Hf112–O152", "H160–O104", "H108–N115"], "bonds_to_break": ["O152–H160", "O104–H108"], "bonds_free_to_break_or_stay": ["Hf112–N115"]}, "outcome": "One saddle was found on the path. The path's largest rise is from the path's end to the products apart.", "values": [{"quantity": "barrier", "definition": "The energy of the saddle less that of the adsorbed complex. The path itself starts 0.19 eV above the latter, and no barrier between those two was calculated.", "eV": {"r²SCAN+rVV10": 0.3, "HSE06-D3(BJ)": 0.39, "rev-vdW-DF2": 0.34, "RPBE": 0.58, "ωB97M-V": 0.33}, "agreement": "The slab's 4 methods with dispersion span 0.09 eV, or 30% of r²SCAN+rVV10's value.", "zero_point_term_to_add_eV": {"r²SCAN+rVV10": -0.11}}, {"quantity": "saddle's energy from the gas", "definition": "The energy of the saddle less that of the reactants apart. It's negative where the saddle lies below the gas's level.", "eV": {"r²SCAN+rVV10": -0.73, "HSE06-D3(BJ)": -0.61, "rev-vdW-DF2": -0.63, "RPBE": 0.42, "ωB97M-V": -0.65}, "agreement": "The slab's 4 methods with dispersion agree on the sign, and span 0.12 eV, or 16% of r²SCAN+rVV10's value. RPBE, without dispersion, has the opposite sign to r²SCAN+rVV10."}, {"quantity": "reverse barrier", "definition": "The energy of the saddle less that of the path's end.", "eV": {"r²SCAN+rVV10": 0.41, "HSE06-D3(BJ)": 0.42, "rev-vdW-DF2": 0.36, "RPBE": 0.46, "ωB97M-V": 0.47}, "agreement": "The slab's 4 methods with dispersion span 0.11 eV, or 27% of r²SCAN+rVV10's value.", "zero_point_term_to_add_eV": {"r²SCAN+rVV10": -0.15}}, {"quantity": "largest rise", "definition": "Each method's own largest rise from one state to a later one, between the reactants and the products, among the states that it calculated. In r²SCAN+rVV10 it's from the path's end to the products apart.", "eV": {"r²SCAN+rVV10": 0.67, "HSE06-D3(BJ)": 0.53, "rev-vdW-DF2": 0.49, "RPBE": 0.58, "ωB97M-V": 0.7}, "agreement": "The slab's 4 methods with dispersion span 0.21 eV, or 31% of r²SCAN+rVV10's value."}, {"quantity": "adsorption energy", "definition": "The energy of the adsorbed complex less that of the reactants apart. It's negative where the gas binds, before it reacts. Only places near the reacting sites were searched.", "eV": {"r²SCAN+rVV10": -1.02, "HSE06-D3(BJ)": -1.0, "rev-vdW-DF2": -0.97, "RPBE": -0.16, "ωB97M-V": -0.97}, "agreement": "The slab's 4 methods with dispersion agree on the sign, and span 0.05 eV, or 5% of r²SCAN+rVV10's value. RPBE, without dispersion, has the same sign as r²SCAN+rVV10."}, {"quantity": "reaction energy", "definition": "The energy of the products apart less that of the reactants apart. It's negative where the step releases energy. The surface after was relaxed from this path's end, and may not be in its lowest form.", "eV": {"r²SCAN+rVV10": -0.47, "HSE06-D3(BJ)": -0.5, "rev-vdW-DF2": -0.5, "RPBE": -0.99, "ωB97M-V": -0.41}, "agreement": "The slab's 4 methods with dispersion agree on the sign, and span 0.09 eV, or 19% of r²SCAN+rVV10's value. RPBE, without dispersion, has the same sign as r²SCAN+rVV10."}, {"quantity": "reaction energy to the lowest product found", "definition": "The same equation's energy, to the lowest product of a separate search over sites and conformers, which a learned potential proposed and DFT relaxed. No path to that product was calculated. This case's series take this value. Its route or site, before it relaxed: at the grafted Hf, with the molecule's proton passed on by an OH bonded to one Si. In it O105 is bonded to H160 and Si82; Hf112 is bonded to O98, O152, N127, N139 and O104; O152 is bonded to C150 and Hf112; H160 is bonded to O105.", "eV": {"r²SCAN+rVV10": -0.83, "HSE06-D3(BJ)": -0.84, "rev-vdW-DF2": -0.8, "RPBE": -0.96, "ωB97M-V": -0.85}, "agreement": "The slab's 4 methods with dispersion agree on the sign, and span 0.05 eV, or 6% of r²SCAN+rVV10's value. RPBE, without dispersion, has the same sign as r²SCAN+rVV10."}, {"quantity": "reaction energy before anything leaves", "definition": "The energy of the path's end less that of the reactants apart.", "eV": {"r²SCAN+rVV10": -1.14, "HSE06-D3(BJ)": -1.03, "rev-vdW-DF2": -0.99, "RPBE": -0.04, "ωB97M-V": -1.12}, "agreement": "The slab's 4 methods with dispersion agree on the sign, and span 0.15 eV, or 13% of r²SCAN+rVV10's value. RPBE, without dispersion, has the same sign as r²SCAN+rVV10."}, {"quantity": "desorption energy of what leaves", "definition": "The energy of the products apart less that of the path's end. It includes the surface's relaxation afterwards, and no barrier to it was searched for.", "eV": {"r²SCAN+rVV10": 0.67, "HSE06-D3(BJ)": 0.53, "rev-vdW-DF2": 0.49, "RPBE": -0.95, "ωB97M-V": 0.7}, "agreement": "The slab's 4 methods with dispersion agree on the sign, and span 0.21 eV, or 31% of r²SCAN+rVV10's value. RPBE, without dispersion, has the opposite sign to r²SCAN+rVV10."}], "rate_constants": {"about": "log₁₀ of rates in s⁻¹ over one saddle at one site, by harmonic transition-state theory. Each takes its method's energies, and r²SCAN+rVV10's quantum vibrations of the atoms that the zero-point terms cover, with those under 50 cm⁻¹ raised to that. The spread is that of the methods with dispersion. It isn't the whole error, since tunnelling, other paths, anharmonic motion and the other atoms' entropy are left out. None is given where a barrier is too low for the theory, or from a molecule that the method binds by under 3kT. They haven't been checked against measurements, and aren't rates of growth or etching.", "tables": [{"of": "From the adsorbed complex over the saddle. The molecule can desorb instead, so this doesn't rank gases by how readily they react. The products lie above this saddle, so the whole step can be far slower.", "rates": [{"celsius": 100, "log10_per_second": {"r²SCAN+rVV10": 10.1, "HSE06-D3(BJ)": 8.9, "rev-vdW-DF2": 9.6, "RPBE": 6.3, "ωB97M-V": 9.7}, "spread_in_decades": 1.2}, {"celsius": 200, "log10_per_second": {"r²SCAN+rVV10": 10.7, "HSE06-D3(BJ)": 9.7, "rev-vdW-DF2": 10.2, "RPBE": 7.7, "ωB97M-V": 10.4}, "spread_in_decades": 1.0}, {"celsius": 300, "log10_per_second": {"r²SCAN+rVV10": 11.1, "HSE06-D3(BJ)": 10.2, "rev-vdW-DF2": 10.7, "RPBE": null, "ωB97M-V": 10.8}, "spread_in_decades": 0.9}, {"celsius": 400, "log10_per_second": {"r²SCAN+rVV10": 11.3, "HSE06-D3(BJ)": 10.6, "rev-vdW-DF2": 11.0, "RPBE": null, "ωB97M-V": 11.1}, "spread_in_decades": 0.7}]}, {"of": "Backwards from the path's end over the saddle. The molecule can desorb instead, so this doesn't rank gases by how readily they react.", "rates": [{"celsius": 100, "log10_per_second": {"r²SCAN+rVV10": 9.2, "HSE06-D3(BJ)": 9.1, "rev-vdW-DF2": 9.9, "RPBE": null, "ωB97M-V": 8.4}, "spread_in_decades": 1.5}, {"celsius": 200, "log10_per_second": {"r²SCAN+rVV10": 10.0, "HSE06-D3(BJ)": 9.9, "rev-vdW-DF2": 10.6, "RPBE": null, "ωB97M-V": 9.4}, "spread_in_decades": 1.2}, {"celsius": 300, "log10_per_second": {"r²SCAN+rVV10": 10.6, "HSE06-D3(BJ)": 10.5, "rev-vdW-DF2": 11.0, "RPBE": null, "ωB97M-V": 10.0}, "spread_in_decades": 1.0}, {"celsius": 400, "log10_per_second": {"r²SCAN+rVV10": 10.9, "HSE06-D3(BJ)": 10.9, "rev-vdW-DF2": 11.4, "RPBE": null, "ωB97M-V": 10.5}, "spread_in_decades": 0.9}]}]}, "notes": ["O152–H160 parted between intermediate 1 and the path's end, along a rough scan that rose by 0.01 eV at most and stayed below the highest saddle.", "Where two minima follow each other on the path, the saddle between them wasn't located. They can differ in conformation or in bonding."], "states": {"about": "All of these are r²SCAN+rVV10's, unless a key names another method. An atom's number is its place in the cell, and a bonded neighbour is any atom within about 1.3 times the sum of the covalent radii, which at a saddle can be a mere contact. Energies count from the surface before the step, with any arriving gas far away. An imaginary wavenumber is from DFT's curvature along a direction that the optimiser's model gave, so its size is a lower limit. Stiff vibrations are the harmonic ones above 1300 cm⁻¹, of the atoms around the reacting bonds alone. A slab's gap and edges are those of the whole thin slab at its k-points, surface states and underside included, so they aren't the material's own. Where a molecule has no bound empty level, its LUMO is a state of its box. The dipole is the whole cell's, and is positive where its positive end is on top.", "in_order": [{"state": "the surface before the step", "is": "a minimum", "lengths_Å": {"H108–N115": 3.83, "O104–H108": 0.97, "Hf112–N115": 2.11}, "bonded_neighbours_Å": {"O104": "H108 0.97, Si81 1.65, Hf112 2.53", "H108": "O104 0.97", "Hf112": "O98 1.99, O104 2.53, N127 2.03, N139 2.04, N115 2.11", "N115": "C116 1.46, C114 1.48, Hf112 2.11"}, "bader_charges_e": {"O104": -1.46, "H108": 0.63, "Hf112": 2.52, "N115": -1.26}, "gap_eV": {"r²SCAN+rVV10": 3.57, "HSE06-D3(BJ)": 4.36}, "band_edges_from_the_vacuum_eV": {"r²SCAN+rVV10": {"highest_filled": -4.76, "lowest_empty": -1.2}, "HSE06-D3(BJ)": {"highest_filled": -5.38, "lowest_empty": -1.02}}, "dipole_e_Å": 0.29}, {"state": "the arriving gas", "is": "a molecule of C₃H₈O", "lengths_Å": {"O152–H160": 0.96}, "stiff_vibrations_per_cm": [1339, 1392, 2952, 3811], "bonded_neighbours_Å": {"O152": "H160 0.96, C150 1.43", "H160": "O152 0.96"}, "bader_charges_e": {"O152": -1.11, "H160": 0.55}, "homo_lumo_gap_eV": {"r²SCAN+rVV10": 6.31, "HSE06-D3(BJ)": 6.9}}, {"state": "the adsorbed complex", "is": "a minimum off the path, the lowest that was found with the gas whole, which may lie at another site", "energy_eV": -1.02, "lengths_Å": {"O152–H160": 0.98, "O152–H103": 1.7, "O152–H111": 1.75}, "bonded_neighbours_Å": {"H103": "O100 0.98", "H111": "O107 0.98", "O152": "H160 0.98, C150 1.45", "H160": "O152 0.98"}, "bader_charges_e": {"H103": 0.65, "H111": 0.65, "O152": -1.19, "H160": 0.64, "sum over the atoms from the gas": 0.04}, "gap_eV": {"r²SCAN+rVV10": 3.72, "HSE06-D3(BJ)": 4.44}, "dipole_e_Å": 0.62}, {"state": "the path's start", "is": "a minimum", "energy_eV": -0.83, "lengths_Å": {"Hf112–O152": 2.35, "H160–O104": 2.6, "H108–N115": 1.7, "O152–H160": 0.98, "O104–H108": 1.01, "Hf112–N115": 2.1}, "other_bonds_since_the_reactants": "O104–Hf112 parted"}, {"state": "the saddle", "is": "a saddle", "energy_eV": -0.73, "lengths_Å": {"Hf112–O152": 2.31, "H160–O104": 2.62, "H108–N115": 1.27, "O152–H160": 0.98, "O104–H108": 1.23, "Hf112–N115": 2.19}, "angles_deg": {"H160–O152–Hf112": 123, "N115–Hf112–O152": 83, "O152–H160–O104": 109, "H108–O104–H160": 78, "O104–H108–N115": 173, "Hf112–N115–H108": 97}, "imaginary_wavenumber_per_cm": 635, "bonded_neighbours_Å": {"O104": "H108 1.23, Si81 1.59", "H108": "O104 1.23, N115 1.27", "Hf112": "O98 1.94, O152 2.31, N139 2.03, N127 2.10, N115 2.19", "N115": "H108 1.27, C116 1.47, C114 1.48, Hf112 2.19", "O152": "H160 0.98, C150 1.47, Hf112 2.31", "H160": "O152 0.98"}, "bader_charges_e": {"O104": -1.54, "H108": 0.56, "Hf112": 2.56, "N115": -1.24, "O152": -1.21, "H160": 0.64}, "gap_eV": {"r²SCAN+rVV10": 3.84, "HSE06-D3(BJ)": 4.66}, "dipole_e_Å": 0.85, "other_bonds_since_the_reactants": "O104–Hf112 parted"}, {"state": "intermediate 1", "is": "a minimum", "energy_eV": -0.77, "lengths_Å": {"Hf112–O152": 2.28, "H160–O104": 2.51, "H108–N115": 1.09, "O152–H160": 0.99, "O104–H108": 1.51, "Hf112–N115": 2.26}, "other_bonds_since_the_reactants": "O104–Hf112 parted"}, {"state": "the path's end", "is": "a minimum", "energy_eV": -1.14, "lengths_Å": {"Hf112–O152": 2.09, "H160–O104": 0.99, "H108–N115": 1.02, "O152–H160": 1.64, "O104–H108": 2.0, "Hf112–N115": 2.38}, "bonded_neighbours_Å": {"O104": "H160 0.99, Si81 1.61", "H108": "N115 1.02", "Hf112": "O98 1.95, O152 2.09, N139 2.02, N127 2.13, N115 2.38, C126 2.84", "N115": "H108 1.02, C114 1.48, C116 1.48, Hf112 2.38", "O152": "C150 1.44, Hf112 2.09", "H160": "O104 0.99"}, "bader_charges_e": {"O104": -1.51, "H108": 0.42, "Hf112": 2.56, "N115": -1.13, "O152": -1.24, "H160": 0.65}, "gap_eV": {"r²SCAN+rVV10": 4.08, "HSE06-D3(BJ)": 4.64}, "dipole_e_Å": 0.93, "other_bonds_since_the_reactants": "O104–Hf112 parted"}, {"state": "the surface after the step", "is": "a minimum", "lengths_Å": {"Hf112–O152": 1.95, "H160–O104": 0.98, "O152–H160": 1.71}, "stiff_vibrations_per_cm": [1304, 1356, 2971, 3388], "bonded_neighbours_Å": {"O104": "H160 0.98, Si81 1.62", "Hf112": "O98 1.95, O152 1.95, N139 2.01, N127 2.05", "O152": "C150 1.44, Hf112 1.95", "H160": "O104 0.98"}, "bader_charges_e": {"O104": -1.5, "Hf112": 2.52, "O152": -1.23, "H160": 0.65}, "gap_eV": {"r²SCAN+rVV10": 4.49, "HSE06-D3(BJ)": 5.16}, "band_edges_from_the_vacuum_eV": {"r²SCAN+rVV10": {"highest_filled": -5.15, "lowest_empty": -0.66}, "HSE06-D3(BJ)": {"highest_filled": -5.78, "lowest_empty": -0.61}}, "dipole_e_Å": 0.86, "other_bonds_since_the_reactants": "O104–Hf112 parted"}, {"state": "the leaving gas", "is": "a molecule of C₃H₉N", "lengths_Å": {"H108–N115": 1.01}, "bonded_neighbours_Å": {"H108": "N115 1.01", "N115": "H108 1.01, C116 1.45, C114 1.45"}, "bader_charges_e": {"H108": 0.33, "N115": -1.03}, "homo_lumo_gap_eV": {"r²SCAN+rVV10": 5.15, "HSE06-D3(BJ)": 5.6}}]}, "structures": {"about": "Positions in Å of the reacting groups and the atoms that hold them, with the vacuum along +z. The slab is periodic in its plane, so two bonded atoms may be printed a cell apart. The minima and saddles are r²SCAN+rVV10's.", "the path's start": "Si81 5.10 12.19 12.76; O98 1.35 11.17 13.92; O104 4.98 11.30 14.09; H108 4.50 11.61 14.92; Hf112 1.86 11.27 15.81; C113 5.88 11.63 17.28; C114 4.38 11.80 17.46; N115 3.67 12.24 16.26; C116 4.02 13.61 15.88; H117 6.36 12.58 17.03; H118 6.11 10.92 16.49; H119 6.33 11.27 18.21; H120 3.95 10.83 17.77; H121 4.18 12.50 18.28; H122 3.96 14.29 16.73; H123 3.34 13.98 15.11; H124 5.04 13.68 15.47; C126 -0.68 13.02 15.94; N127 0.76 13.03 16.20; N139 0.89 10.12 17.18; C149 4.66 8.01 16.95; C150 3.24 8.17 16.45; C151 2.72 6.91 15.79; O152 3.13 9.31 15.54; H153 5.33 7.72 16.15; H154 5.03 8.94 17.40; H155 4.70 7.23 17.71; H156 2.59 8.45 17.28; H157 1.71 7.04 15.42; H158 3.36 6.61 14.96; H159 2.71 6.09 16.52; H160 3.71 9.14 14.77", "the saddle": "Si81 5.10 12.09 12.78; O98 1.29 11.12 13.90; O104 4.93 11.16 14.07; H108 4.38 11.52 15.10; Hf112 1.84 11.15 15.76; C113 6.00 11.42 17.17; C114 4.49 11.59 17.33; N115 3.80 12.04 16.11; C116 4.09 13.45 15.81; H117 6.48 12.37 16.94; H118 6.23 10.72 16.36; H119 6.44 11.04 18.10; H120 4.06 10.63 17.64; H121 4.28 12.30 18.15; H122 3.92 14.09 16.68; H123 3.45 13.80 15.00; H124 5.13 13.58 15.49; C126 -0.56 13.03 15.97; N127 0.88 12.94 16.27; N139 0.79 10.01 17.08; C149 4.61 7.85 16.90; C150 3.17 8.05 16.45; C151 2.61 6.82 15.77; O152 3.08 9.21 15.55; H153 5.25 7.59 16.05; H154 5.01 8.74 17.37; H155 4.65 7.03 17.62; H156 2.55 8.33 17.29; H157 1.59 6.97 15.44; H158 3.22 6.54 14.90; H159 2.63 5.97 16.46; H160 3.64 9.00 14.77", "the path's end": "Si81 5.18 12.23 12.80; O98 1.46 11.12 13.88; O104 5.14 11.65 14.30; H108 4.42 12.18 16.09; Hf112 1.89 11.24 15.78; C113 5.21 13.67 18.18; C114 3.91 12.93 17.90; N115 3.63 12.71 16.46; C116 3.66 13.96 15.67; H117 5.18 14.70 17.84; H118 6.05 13.17 17.69; H119 5.40 13.67 19.25; H120 3.94 11.95 18.38; H121 3.06 13.47 18.33; H122 2.98 14.70 16.10; H123 3.34 13.75 14.65; H124 4.66 14.38 15.62; C126 -0.66 12.46 15.85; N127 0.68 12.93 16.23; N139 0.93 9.95 17.00; C149 5.71 9.58 16.70; C150 4.20 9.43 16.75; C151 3.76 7.98 16.89; O152 3.59 10.03 15.59; H153 6.11 9.09 15.81; H154 6.02 10.63 16.67; H155 6.16 9.12 17.59; H156 3.83 9.97 17.65; H157 2.67 7.92 16.86; H158 4.18 7.38 16.08; H159 4.11 7.58 17.84; H160 4.59 10.88 14.61"}, "run_times": ["search for the lowest product with the learned potential PET-MAD and D3(BJ), 2 runs (160 to 161 atoms): 1,047 to 1,077 s each on 16 vCPUs (AMD EPYC).", "first guesses at the step's saddles with the learned potential PET-MAD and D3(BJ), 2 runs (160 to 161 atoms): 890 to 936 s each on 16 vCPUs (AMD EPYC).", "relaxations with a learned potential, and not DFT, 3 runs (147 to 160 atoms): 36 to 79 s each on one shared H100.", "checks of the proposed structures with the learned potential PET-MAD and D3(BJ), 3 runs (160 to 161 atoms): 67 to 731 s each on 8 vCPUs (AMD EPYC, Intel Xeon).", "r²SCAN+rVV10 relaxation in our DFT code, with the learned potential PET-MAD choosing the steps, 16 runs (112 to 160 atoms): 32 to 365 s each on 16 vCPUs (AMD EPYC, AMD EPYC 9755, Intel Xeon).", "r²SCAN+rVV10 single point in our DFT code, with a search for lower electronic states, 20 runs (112 to 160 atoms): 43 to 221 s each on 16 vCPUs (AMD EPYC, AMD EPYC 9755, Intel Xeon).", "r²SCAN+rVV10 relaxation of a molecule in our DFT code, with the learned potential PET-MAD choosing the steps (49 atoms): 60 s on 16 vCPUs (AMD EPYC).", "r²SCAN+rVV10 single point of a molecule in our DFT code, with a search for lower electronic states (49 atoms): 68 s on 16 vCPUs (AMD EPYC).", "search for the step's paths with the learned potential PET-MAD and D3(BJ) (160 atoms): 12,330 s on 16 vCPUs (AMD EPYC).", "searches for saddles and their ends with a learned potential, and not DFT, 3 runs (160 atoms): 41 to 416 s each on one shared H100.", "turning groups about their bonds, with no energies: 4 s on 4 vCPUs (AMD EPYC).", "r²SCAN+rVV10 relaxation of a molecule in our DFT code, with the learned potential PET-MAD choosing the steps, 3 runs (12 to 13 atoms): 20 to 44 s each on 8 vCPUs (AMD EPYC, AMD EPYC 9755).", "r²SCAN+rVV10 single point of a molecule in our DFT code, with a search for lower electronic states, 3 runs (12 to 13 atoms): 23 to 74 s each on 8 vCPUs (AMD EPYC, AMD EPYC 9755).", "r²SCAN+rVV10 search for saddles and their ends in our DFT code, with the learned potential PET-MAD choosing the steps (160 atoms): 2,959 s on 16 vCPUs (Intel Xeon).", "rev-vdW-DF2 single point in our DFT code, with a search for lower electronic states, 2 runs (147 to 148 atoms): 75 to 78 s each on 16 vCPUs (AMD EPYC, Intel Xeon).", "RPBE single point in our DFT code, with a search for lower electronic states, 2 runs (147 to 148 atoms): 42 to 64 s each on 16 vCPUs (AMD EPYC, Intel Xeon).", "HSE06-D3(BJ) single point in our DFT code, with a search for lower electronic states (147 atoms): 523 s on 16 vCPUs (Intel Xeon).", "ωB97M-V single point in our DFT code, with a search for lower electronic states (147 atoms): 644 s on 16 vCPUs (AMD EPYC).", "rev-vdW-DF2 single point of a molecule in our DFT code, with a search for lower electronic states, 2 runs (12 to 13 atoms): 27 to 35 s each on 8 vCPUs (AMD EPYC, Intel Xeon).", "RPBE single point of a molecule in our DFT code, with a search for lower electronic states, 2 runs (12 to 13 atoms): 12 to 21 s each on 8 vCPUs (AMD EPYC, Intel Xeon).", "HSE06-D3(BJ) single point of a molecule in our DFT code, with a search for lower electronic states, 2 runs (12 to 13 atoms): 24 to 49 s each on 8 vCPUs (AMD EPYC, Intel Xeon).", "ωB97M-V single point of a molecule in our DFT code, with a search for lower electronic states, 2 runs (12 to 13 atoms): 82 to 121 s each on 8 vCPUs (AMD EPYC, Intel Xeon).", "HSE06-D3(BJ) single point in our DFT code, with a search for lower electronic states (148 atoms): 20 s on one H200.", "ωB97M-V single point in our DFT code, with a search for lower electronic states (148 atoms): 35 s on one H200.", "rev-vdW-DF2 single points on 4 structures in our DFT code, with a search for lower electronic states (160 atoms): 326 s on 16 vCPUs (Intel Xeon).", "RPBE single points on 4 structures in our DFT code, with a search for lower electronic states (160 atoms): 388 s on 16 vCPUs (Intel Xeon).", "HSE06-D3(BJ) single points on 4 structures in our DFT code, with a search for lower electronic states (160 atoms): 1,050 s on 16 vCPUs (AMD EPYC).", "a run of our DFT code that needed more memory (160 atoms): 1,883 s on 16 vCPUs (Intel Xeon).", "ωB97M-V single points on 4 structures in our DFT code, with a search for lower electronic states (160 atoms): 2,707 s on 32 vCPUs (Intel Xeon).", "r²SCAN+rVV10 force constants by finite differences in our DFT code, 5 runs (147 to 160 atoms): 1,161 to 1,969 s each on 16 vCPUs (AMD EPYC, Intel Xeon).", "r²SCAN+rVV10 force constants by finite differences in our DFT code, 2 runs (12 to 13 atoms): 140 to 338 s each on 8 vCPUs (Intel Xeon)."]}